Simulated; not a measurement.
{"formula": "Li4Ni3Co3Sn2O16", "space_group": "Cm", "property": "Mössbauer parameters", "of": {"nucleus": "119Sn"}, "method": {"name": "r²SCAN", "program": "dft", "known_error": "In our tests its isomer shifts missed 27 measured ones by 0.12 mm/s on average, and its splittings were typically a quarter off, and too large for tin(II)."}, "notes": ["The parameters are for atoms at rest. Velocities are for the γ ray of 23.87 keV. They are calculated without the U, on the structure and in the magnetic order that r²SCAN+U gave. The splitting has the sign of eQVzz, for the excited level's tabulated quadrupole moment Q of −132 mb (Stone, IAEA, INDC(NDS)-0833, 2021). A site's number counts its element's sites in the structure's order.", "The hyperfine field rests on the calculated magnetic order, leaves out its orbital and dipolar parts, and isn't given as a value. At Sb in Pd₂MnSb it was 15% too large (Phys. Rev. C 13, OSTI 7362589).", "The isomer shift is against CaSnO₃ or SnO₂, from the density at the nucleus by a straight line that is fitted to the measured shifts of 27 sites. How well it ranks similar crystals hasn't been tested.", "Spin–orbit coupling is left out, which can move the gradients at and beside Sn. In our tests it moved some heavy elements' by next to nothing, and Bi's in Bi₂Se₃ by over half.", "The gradients are those of the magnetic state, whose order, uneven filling of the orbitals or slight distortion can give a site a gradient or an asymmetry that the structure's symmetry forbids.", "The remaining notes are on the crystal's structure and ground state.", "In our tests on oxides, the gap in r²SCAN with a U missed measured ones by 0.5 eV on average, and was about as often too wide as too narrow.", "r²SCAN+U can choose the wrong magnetic order, or give one to a crystal that really has none."], "caution": "Some of these results are doubtful; see the notes after them.", "structure": {"cell": {"a": 10.024, "b": 5.654, "c": 9.464, "beta": 91.47}, "sites": [["Li", "2a", 0, 0, 0], ["Li", "2a", -0.007, 0, 0.4995], ["Li", "2a", 0.3377, 0, 0.896], ["Li", "2a", 0.6534, 0, 0.404], ["Ni", "2a", 0.8272, 0, 0.7191], ["Ni", "4b", 0.4103, 0.2473, 0.2212], ["Co", "2a", 0.1643, 0, 0.219], ["Co", "4b", 0.0806, 0.2532, 0.7199], ["Sn", "2a", 0.319, 0, 0.499], ["Sn", "2a", 0.6692, 0, 0.9933], ["O", "2a", -0.001, 0, 0.3114], ["O", "2a", -0.005, 0, 0.8132], ["O", "2a", 0.1485, 0, 0.6079], ["O", "2a", 0.326, 0, 0.121], ["O", "2a", 0.4724, 0, 0.3442], ["O", "2a", 0.5163, 0, 0.839], ["O", "2a", 0.6636, 0, 0.619], ["O", "2a", 0.8455, 0, 0.1038], ["O", "4b", 0.0868, 0.2352, 0.1057], ["O", "4b", 0.2428, 0.2741, 0.8327], ["O", "4b", 0.2407, 0.2246, 0.3419], ["O", "4b", 0.4136, 0.2656, 0.6088]], "relaxed_in": "r²SCAN+U (U = 2.4 eV on Ni and 2.3 eV on Co)", "starting_structure": "a calculated one from the Materials Project"}, "values": {"sites": {"Sn1": {"isomer_shift_mm_per_s": 0.27, "quadrupole_splitting_mm_per_s": 0.41, "Vzz_1e21_V_per_m2": -4.88, "asymmetry": 0.29, "Vzz_axis": "at 69° to its shortest bond (to O)", "contact_hyperfine_field_T": null}, "Sn2": {"isomer_shift_mm_per_s": 0.3, "quadrupole_splitting_mm_per_s": 0.45, "Vzz_1e21_V_per_m2": -5.4, "asymmetry": 0.16, "Vzz_axis": "at 64° to its shortest bond (to O)", "contact_hyperfine_field_T": null}}, "mean_isomer_shift_mm_per_s": 0.29}, "ground_state": {"method": "r²SCAN+U", "program": "dft", "energy_above_hull_meV_per_atom": 44, "magnetic_order": "ferromagnetic"}, "notes_on_the_results": {"notes": ["At Sn1 the calculation gives a contact hyperfine field of −2.0 T, counted as positive along the crystal's net spin moment.", "At Sn2 the calculation gives a contact hyperfine field of +6.1 T, counted as positive along the crystal's net spin moment.", "By Löwdin's projections, Sn1's valence shell holds 0.84 s and 1.46 p electrons, of which the p orbital along the axis of Vzz holds 0.51 electrons, and the two across it 0.48 each on average; Sn2's valence shell holds 0.85 s and 1.46 p electrons, of which the p orbital along the axis of Vzz holds 0.51 electrons, and the two across it 0.48 each on average. These counts move charge from anions to cations, so they compare only between sites with like neighbours, and to about 0.03 electron. In our tests an imbalance of under 0.2 electron followed the gradient poorly. In a few test crystals an s electron was worth about +3.6 mm/s of shift, and a p electron −0.4.", "By the DFT code in r²SCAN the crystal is a metal, with moments of up to 0.77 μB, so these values are of another state than the DFT code's in r²SCAN+U.", "The remaining notes are on the crystal's structure and ground state.", "The electrons with a U may settle in several states, and this is the lowest that a search found in this cell."]}, "run_times": {"this_property": ["r²SCAN single point (28 atoms, 32 k-points, spin-polarised): 3.2 min on 4 vCPUs (Intel Xeon).", "r²SCAN single point, 2 runs (28 atoms, 360 k-points, spin-polarised): 7.0 to 7.9 min each on 16 vCPUs (Intel Xeon).", "r²SCAN single point with electric field gradients, 2 runs (28 atoms, spin-polarised): 2.0 min (180 k-points) and 5.6 min (384 k-points) on 16 vCPUs.", "Together these used 6.2 vCPU-hours."]}}